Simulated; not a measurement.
{"formula": "La2YRh", "space_group": "Pnma", "property": "magnetic ground state among collinear orders", "method": {"name": "r²SCAN", "program": "dft", "known_error": "On metals with no moment on V to Ni or in an f shell in our tests, it told rightly whether a magnet has a net moment or is an antiferromagnet in 4 of 7, gave moments to 7 of 18 that have no magnetic order, and made weak magnets' moments several times too large. Its competing phases and elements may have used any of our builds. Put on one zero, their energies agreed within 0.13 meV per atom in nine of ten, but about one magnetic run in fifty ended in another state."}, "notes": ["The moments are spins alone, and a site's is that within a sphere whose radius is about 0.4 of its atom's shortest bond.", "The polarisation is averaged over about 0.1 eV."], "caution": "Some of these results are doubtful; see the notes after them.", "structure": {"cell": {"a": 7.315, "b": 10.304, "c": 6.429}, "sites": [["La", "8d", 0.1681, 0.0694, 0.1752], ["Y", "4c", 0.0431, 0.25, 0.6607], ["Rh", "4c", 0.3754, 0.25, 0.4335]], "relaxed_in": "r²SCAN", "starting_structure": "a calculated one from the Alexandria database"}, "values": {"magnetic_order": "ferromagnetic", "kind_of_order_is_decided_in_this_method": false, "net_moment_μB_per_formula_unit": 0.53, "magnetisation_T": 0.051, "site_moments_μB": {"La": 0.05, "Y": 0.06}, "spin_polarisation_at_fermi_level_percent": 1, "list_of_orders": [{"order": "parallel spins", "energy_meV_per_magnetic_atom": 0}, {"order": "no moments", "energy_meV_per_magnetic_atom": 7.6}]}, "ground_state": {"method": "r²SCAN", "program": "dft", "energy_above_hull_meV_per_atom": 22}, "notes_on_the_results": {"notes": ["By their coarse meshes of k-points, the list's energies can be several meV off.", "The magnetic order is undecided, since a rougher run with opposed spins, which are slight within the atomic spheres, ended near or below parallel spins and wasn't followed up. The values are for the lowest of the other states. DFT often gives a metal weak moments that the real one lacks, so this one's may not be real.", "No state is clearly lower than this one, of those found from ten collinear starts. The list's distances and energies, per La or Y atom, are from rougher runs with fewer k-points, on the structure relaxed from parallel spins. With the two compared states relaxed and with the full k-points, the best other state lies 6.4 meV per La or Y atom higher. One rougher run, whose opposed spins are slight within the atomic spheres, ended 1.2 meV per La or Y atom above parallel spins, and isn't counted among the other states. So parallel spins may lead by less or not at all."]}}